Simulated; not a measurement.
{"material": "amorphous Al₆₇Hf₃₃ oxide", "family": "amorphous high-κ oxides", "design": {"base": "Al", "second": "Hf", "second_percent": 33, "third": null, "third_percent": 0, "fourth": null, "fourth_percent": 0, "nitrogen": 0}, "nominal_atomic_percent": {"Al": 25.14, "Hf": 12.38, "O": 62.48}, "method": "One cell of this glass, which learned potentials quenched from the melt and DFT then relaxed. One cell's values scatter about the glass's. Springs kept the hot anions from pairing. So fast a quench leaves more disorder than a real glass has, and the composition may really crystallise or unmix. VASP then calculated the cells in r²SCAN+rVV10 at one k-point, without spin. A cell counts as relaxed if no force is over 0.15 eV/Å. A learned potential proposes how the ions follow a strain or a field, and directions in which it slides are pinned. That can leave one cell's modulus a fifth too high. The moduli are Voigt's averages, an upper bound. Neighbours are counted within 1.32 times the cation's usual distance to its three nearest anions, and their means are over the cations. The mean bond length averages each kind of bond's median. The formation energy is from the elements' crystals and molecules, whose runs had their own cutoff and k-meshes, with no correction. The electrons' responses are plain r²SCAN's. The spectrum is of independent electrons on a finer mesh, with the empty bands raised by HSE06's shift. Tauc's line is fitted where α is 30,000 to 200,000 per cm, and no gap is given where it ends well below the cells' lowest transitions. The index is at 633 nm, from ε∞ in a finite field, with that spectrum's dispersion.", "check_against_measurements": {"summary": "Against measurements on dense films and bulk glasses of oxides and oxynitrides, this method's mean error, and its root-mean-square error in a change, were: density 1% low and 5% (45 cases); Young's modulus 18% low and 21% (29 cases); index 1% high and 3% (34 cases); dielectric constant κ 3% low and 37% (76 cases); Tauc gap 13% low and 23% (31 cases, and 1 with no value). Over amorphous materials of all sorts, they were 1% high and 2% for 50 bond lengths, and 1% high and 13% for 53 coordination numbers. No formation energy or thermal conductivity was compared.", "properties": {"density": {"bar": "met", "least_change_taken_as_resolved": "12%"}, "Young's modulus": {"bar": "missed, with an error in a change of 21% (23% among films), against a bar of 11% and 64% for predicting no change", "least_change_taken_as_resolved": "26%"}, "refractive index": {"bar": "missed, with an error in a change of 4.1% among films, against a bar of 3.5% and 19% for predicting no change", "least_change_taken_as_resolved": "7%"}, "dielectric constant κ": {"bar": "missed, with an error in a change of 37% (45% among films), against a bar of 15% and 90% for predicting no change", "least_change_taken_as_resolved": "57%"}, "Tauc gap": {"bar": "missed, with an error in a change of 23%, against a bar of 9% and 39% for predicting no change", "least_change_taken_as_resolved": "26%"}, "mean bond length": {"bar": "missed, with an error in a change of 2.7% among films, against a bar of 2% and 22% for predicting no change", "least_change_taken_as_resolved": "4%"}, "mean coordination number": {"bar": "missed, with an error in a change of 13% (15% among films), against a bar of 10% and 69% for predicting no change", "least_change_taken_as_resolved": "17%"}}}, "atoms_in_the_cell": {"Al": 26, "Hf": 12, "O": 63}, "density_g_per_cm3": 5.967, "youngs_modulus_gpa": 193.886, "mean_coordination": 5.5, "mean_bond_length_angstrom": 1.946, "formation_energy_ev_per_atom": -3.419, "static_dielectric_constant": 13.386, "refractive_index": 1.872, "tauc_gap_ev": 5.906, "bulk_modulus_gpa": 145.607, "shear_modulus_gpa": 75.851, "electronic_dielectric_constant": 3.433, "hse06_gap_between_levels_at_gamma_ev": 5.938, "failures": [], "structure_from_the_learned_potential": {"cubic_cell_side_angstrom": 10.245, "positions_angstrom": {"Al": [[2.416, 1.141, 9.27], [4.214, 9.715, 4.898], [1.352, 8.477, 5.677], [5.973, 2.889, 5.311], [9.613, 2.056, 1.685], [9.82, 9.047, 8.168], [9.031, 6.562, 9.427], [6.046, 6.753, 9.656], [3.958, 2.192, 3.593], [8.472, 1.242, 9.373], [5.425, 1.637, 8.568], [10.175, 7.495, 3.393], [0.101, 1.238, 6.858], [4.209, 8.145, 7.129], [8.427, 1.094, 4.534], [0.239, 5.275, 1.626], [0.183, 5.303, 6.572], [5.657, 4.562, 2.356], [1.408, 1.417, 3.928], [5.407, 8.258, 2.252], [7.266, 8.779, 4.2], [6.577, 3.953, 10.073], [8.579, 7.155, 5.86], [7.797, 6.092, 2.044], [2.386, 4.359, 4.829], [3.835, 3.083, 0.682]], "Hf": [[7.872, 3.961, 7.316], [1.544, 9.238, 1.9], [2.017, 6.505, 9.086], [4.561, 4.563, 7.618], [5.265, 5.955, 4.905], [8.999, 4.107, 4.044], [6.384, 1.239, 2.215], [6.952, 9.52, 7.328], [0.723, 3.512, 8.948], [3.238, 6.432, 2.152], [3.919, 8.96, 10.024], [8.158, 9.188, 1.058]], "O": [[3.044, 0.679, 4.268], [8.437, 2.258, 3.144], [6.376, 3.111, 1.427], [6.16, 4.576, 6.104], [5.57, 1.486, 4.195], [2.338, 2.943, 3.747], [1.515, 5.034, 7.719], [0.703, 0.912, 2.364], [9.907, 8.438, 1.817], [10.176, 3.678, 2.322], [5.166, 6.483, 2.938], [2.952, 8.241, 8.39], [7.245, 7.77, 2.377], [4.979, 3.145, 9.496], [9.883, 2.304, 10.144], [0.37, 7.014, 6.047], [0.631, 4.43, 5.065], [0.682, 9.628, 6.867], [9.021, 5.748, 0.748], [3.398, 3.891, 6.193], [1.171, 5.063, 0.097], [3.505, 8.636, 2.308], [9.769, 3.066, 7.243], [3.188, 5.802, 4.192], [8.942, 8.158, 4.476], [7.545, 10.133, 5.516], [5.507, 8.15, 8.499], [9.293, 5.958, 3.144], [3.84, 5.64, 9.122], [4.922, 7.421, 0.659], [8.879, 0.615, 7.657], [6.474, 5.453, 0.859], [10.237, 1.323, 5.036], [5.598, 2.459, 7.046], [4.438, 6.431, 6.665], [7.177, 4.904, 3.303], [4.99, 3.802, 3.947], [2.327, 7.588, 0.545], [7.607, 2.903, 9.065], [9.302, 9.778, 9.728], [3.114, 8.513, 5.689], [4.064, 0.602, 8.974], [0.192, 7.523, 8.938], [9.248, 5.196, 8.307], [8.434, 8.114, 7.378], [2.178, 10.117, 0.196], [7.807, 2.758, 5.427], [5.095, 9.639, 6.49], [6.496, 5.201, 8.627], [5.48, 9.049, 3.858], [1.424, 1.698, 7.968], [8.079, 1.065, 0.948], [1.272, 6.429, 2.541], [3.952, 4.582, 1.582], [7.826, 10.148, 3.104], [6.777, 7.334, 5.353], [1.156, 8.743, 3.917], [2.399, 2.727, 10.023], [4.247, 1.808, 1.877], [7.65, 7.605, 9.933], [5.89, 9.75, 1.2], [6.729, 0.513, 8.89], [8.687, 5.342, 5.874]]}}, "structure_relaxed_by_dft": {"cubic_cell_side_angstrom": 10.234, "positions_angstrom": {"Al": [[2.407, 1.134, 9.253], [4.217, 9.715, 4.902], [1.357, 8.469, 5.672], [5.958, 2.894, 5.308], [9.599, 2.043, 1.688], [9.817, 9.043, 8.16], [9.013, 6.566, 9.401], [6.003, 6.72, 9.638], [3.947, 2.194, 3.593], [8.462, 1.24, 9.37], [5.421, 1.637, 8.559], [10.162, 7.487, 3.392], [0.094, 1.243, 6.847], [4.208, 8.145, 7.127], [8.41, 1.085, 4.528], [0.237, 5.274, 1.625], [0.185, 5.292, 6.576], [5.653, 4.556, 2.349], [1.4, 1.412, 3.92], [5.394, 8.246, 2.254], [7.254, 8.761, 4.199], [6.578, 3.942, 10.06], [8.576, 7.144, 5.86], [7.788, 6.086, 2.026], [2.375, 4.353, 4.813], [3.832, 3.072, 0.682]], "Hf": [[7.863, 3.953, 7.3], [1.536, 9.205, 1.893], [2.025, 6.507, 9.074], [4.554, 4.56, 7.608], [5.242, 5.948, 4.898], [8.985, 4.098, 4.038], [6.369, 1.233, 2.22], [6.949, 9.501, 7.332], [0.723, 3.508, 8.944], [3.237, 6.415, 2.137], [3.925, 8.969, 10.032], [8.134, 9.174, 1.053]], "O": [[3.037, 0.686, 4.276], [8.411, 2.253, 3.139], [6.372, 3.103, 1.424], [6.153, 4.582, 6.087], [5.555, 1.483, 4.204], [2.327, 2.942, 3.726], [1.539, 5.019, 7.711], [0.692, 0.904, 2.361], [9.878, 8.42, 1.816], [10.157, 3.672, 2.317], [5.159, 6.472, 2.929], [2.953, 8.244, 8.385], [7.228, 7.757, 2.381], [4.978, 3.141, 9.491], [9.875, 2.292, 10.137], [0.377, 7.004, 6.044], [0.625, 4.417, 5.065], [0.683, 9.623, 6.856], [9.009, 5.736, 0.728], [3.415, 3.875, 6.156], [1.188, 5.062, 0.108], [3.505, 8.631, 2.3], [9.758, 3.061, 7.235], [3.178, 5.797, 4.181], [8.928, 8.139, 4.47], [7.54, 10.11, 5.516], [5.511, 8.14, 8.484], [9.288, 5.946, 3.124], [3.882, 5.668, 9.131], [4.91, 7.414, 0.663], [8.87, 0.607, 7.655], [6.46, 5.445, 0.848], [10.217, 1.327, 5.026], [5.607, 2.484, 7.053], [4.427, 6.425, 6.666], [7.171, 4.899, 3.291], [4.99, 3.798, 3.933], [2.327, 7.582, 0.542], [7.615, 2.9, 9.06], [9.293, 9.764, 9.723], [3.121, 8.502, 5.683], [4.061, 0.609, 8.97], [0.201, 7.519, 8.935], [9.257, 5.208, 8.273], [8.434, 8.093, 7.38], [2.181, 10.115, 0.206], [7.794, 2.754, 5.422], [5.089, 9.65, 6.496], [6.493, 5.181, 8.604], [5.473, 9.039, 3.857], [1.421, 1.699, 7.953], [8.066, 1.063, 0.953], [1.269, 6.446, 2.534], [3.953, 4.569, 1.577], [7.809, 10.131, 3.1], [6.765, 7.328, 5.361], [1.155, 8.739, 3.915], [2.402, 2.727, 9.999], [4.243, 1.8, 1.876], [7.624, 7.59, 9.92], [5.879, 9.737, 1.192], [6.722, 0.516, 8.893], [8.672, 5.335, 5.861]]}}, "run_times": ["melt and quench on the learned potential PET-MAD-S 1.6 (with VASP's single points, to correct its pressure), 6 runs (96 to 104 atoms): 6,363 to 7,626 s each on 4 vCPUs (AMD EPYC).", "r²SCAN+rVV10 relaxation in VASP, 6 runs (96 to 104 atoms): 245 to 348 s each on 16 vCPUs (AMD EPYC, Intel Xeon).", "r²SCAN response to a field in VASP, 4 runs (96 to 104 atoms): 639 to 1,336 s each on 16 vCPUs (AMD EPYC, Intel Xeon).", "r²SCAN+rVV10 force constants in VASP, 4 runs (96 to 104 atoms): 453 to 756 s each on 16 vCPUs (AMD EPYC, Intel Xeon).", "r²SCAN+rVV10 elastic constants in VASP, 6 runs (96 to 104 atoms): 577 to 1,031 s each on 16 vCPUs (AMD EPYC, Intel Xeon).", "HSE06 levels in VASP, 4 runs (96 to 104 atoms): 126 to 203 s each on 16 vCPUs (AMD EPYC).", "r²SCAN optical spectrum in VASP, 4 runs (96 to 104 atoms): 306 to 598 s each on 16 vCPUs (AMD EPYC, Intel Xeon)."]}